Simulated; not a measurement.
{"formula": "Rh5PtGa4", "space_group": "P4/mmm", "property": "Bader charges", "method": {"name": "r²SCAN, with Bader's analysis of the density", "program": "our DFT code", "known_error": "In our tests on over 100 crystals, our DFT code's and VASP's mean charges of an element differed by 0.01 e in the median, and by about 0.3 e at most, in perchlorates, where our DFT code's match a calculation with all the electrons."}, "notes": ["Sites are numbered by element in the order of the structure's list, and are given only where an element's atoms differ by 0.05 e or more.", "A Bader charge is not an oxidation state: in a salt it's usually smaller, and in an alloy it also counts how the atoms share the space.", "Our own script averages the atoms' charges, and gives any maximum of the density on a bond between two like atoms of a non-metal or metalloid to those atoms.", "Electrons between the atoms, as in an electride, count as an atom's unless the density has a maximum there.", "The values leave out spin–orbit coupling."], "caution": "The crystal's structure or ground state is in some doubt; see the notes after the results.", "values": {"mean_charges_e": {"Rh": -0.51, "Pt": -0.26, "Ga": 0.7}, "charges_of_unlike_sites_e": {"Rh1": -0.67, "Rh2": -0.65, "Rh3": -0.28}, "mean_basin_volumes_Å3": {"Rh": 15.7, "Pt": 17.5, "Ga": 10.5}}, "structure": {"cell": {"a": 2.961, "c": 15.717}, "sites": [["Rh", "1a", 0, 0, 0], ["Rh", "2g", 0, 0, 0.191], ["Rh", "2g", 0, 0, 0.3811], ["Pt", "1d", 0.5, 0.5, 0.5], ["Ga", "2h", 0.5, 0.5, 0.0974], ["Ga", "2h", 0.5, 0.5, 0.2933]], "relaxed_in": "r²SCAN", "starting_structure": "a calculated one from the Alexandria database"}, "ground_state": {"method": "r²SCAN", "program": "our DFT code", "energy_above_hull_meV_per_atom": 29, "magnetic_order": "ferromagnetic", "kind_of_order_is_decided_in_this_method": false}, "notes_on_the_results": {"notes": ["The remaining notes are on the crystal's structure and ground state.", "The magnetic order is undecided, since the lowest states are too close to rank with confidence. DFT often gives a metal weak moments that the real one lacks, so this one's may not be real.", "Spin–orbit coupling takes the ground state's largest spin moment from 0.21 to 0.03 μB."]}, "run_times": {"this_property": ["Our DFT code, r²SCAN single point with Bader charges (10 atoms, 676 k-points, spin-polarised): 40 s on 16 vCPUs (AMD EPYC)."]}}